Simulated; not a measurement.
{"formula": "Li8N2Te", "space_group": "I4_1md", "property": "piezoelectric response", "method": {"name": "r²SCAN, from the Berry phases and stresses of strained cells, the Born charges and the vibrations at Γ, at 0 K", "program": "dft", "known_error": "In our tests of r²SCAN on three crystals like wurtzite, d₃₃ was 2 to 20% from the measured one, and a soft crystal's coefficients, or those whose electrons' and atoms' parts largely cancel, can be much further off."}, "notes": ["The coefficients are the independent ones of one domain, in Voigt's notation, with x along a and y in the plane of a and b. e is for a held strain, and d for a free crystal. Both change sign in the inverted crystal.", "The values leave out spin–orbit coupling.", "The remaining notes are on the crystal's structure and ground state.", "The gap in r²SCAN is typically 20 to 30% too narrow, by our tests."], "caution": "Some of these results are doubtful; see the notes after them.", "values": {"largest_longitudinal_e_C_per_m2": 0.38, "largest_longitudinal_d_pC_per_N": 4.8, "largest_shear_d_pC_per_N": 11.5, "size_of_hydrostatic_d_pC_per_N": 1.9, "largest_longitudinal_g_mV_m_per_N": 35.0, "largest_thickness_coupling_k2_percent": 1.1, "largest_shear_thickness_coupling_k2_percent": 3.5, "largest_clamped_film_e31f_C_per_m2": 0.39, "largest_harvesting_figure_GPa": 1.1, "e_C_per_m2": {"e15": 0.43, "e31": 0.12, "e33": 0.05}, "d_pC_per_N": {"d15": 11.5, "d31": 0.9, "d33": 0.1}, "elastic_constants_GPa": {"C11": 107, "C12": 23.9, "C13": 21.8, "C33": 102, "C44": 37.0, "C66": 41.5}}, "structure": {"cell": {"a": 7.167, "c": 10.191}, "sites": [["Li", "4a", 0, 0, 0], ["Li", "4a", 0, 0, 0.4178], ["Li", "8b", 0, 0.1542, 0.1845], ["Li", "16c", 0.1861, 0.2456, 0.5476], ["N", "8b", 0, 0.269, 0.3759], ["Te", "4a", 0, 0, 0.7296]], "relaxed_in": "r²SCAN", "starting_structure": "a calculated one from the Materials Project"}, "ground_state": {"method": "r²SCAN", "program": "dft", "energy_above_hull_meV_per_atom": 0, "magnetic_order": "none"}, "notes_on_the_results": {"notes": ["The longitudinal e is largest in size along any direction 54° from c, at +0.38 C/m². Of that, +0.02 comes from the electrons with the atoms held, and +0.36 from the atoms' shifts.", "A plate's most nearly longitudinal thickness vibration has a coupling k² of up to 1.1%, with the plate's normal along any direction 52° from c. Along it, the static permittivity with the cell held is 15.1, and the stiffness against stretching is 101 GPa. A shear thickness vibration's k² is up to 3.5%, with the normal along any direction normal to c. Its motion is along (x, y, z) = (0.00, 0.00, 1.00) if the normal lies along x, with an e of 0.43 C/m² in size and a stiffness at zero field of 37.0 GPa. The static permittivity along that normal is 15.2.", "In a film that its substrate holds in the plane, the transverse coefficient e₃₁,f, which is the charge on its faces for a stretch in the plane, is up to 0.39 C/m² in size, with the film's normal along any direction 57° from c. With that normal, e₃₁,f is −0.39 C/m² for a stretch along (x, y, z) = (−0.54, 0.00, 0.84) if the normal lies between x and z, against −0.02 for one across that. Of the −0.39, −0.02 comes from the electrons with the atoms held, and −0.37 from the atoms' shifts, to which the vibration at 112 cm⁻¹ (43% Li, 42% Te and 15% N, by kinetic energy) gives −0.22. The harvesting figure e₃₁,f²/ε is up to 1.1 GPa, with the normal along any direction 57° from c, where the film's relative permittivity is 15.3.", "In size, the largest longitudinal d is 4.8 pC/N, along any direction 55° from c. The largest voltage coefficient g of a plate with electrodes on its faces, which is d over the free crystal's permittivity, both along its normal, is 35.0 mV m/N, along any direction 54° from c. The largest shear coefficient of any cut is 11.5 pC/N in size, with the field along any direction normal to c, and the shear in a plane that contains the field. The hydrostatic coefficient, which is the polarisation that an equal pressure on all sides gives, is 1.9 pC/N in size. For a field along the polar axis, in whichever sense gives the larger result, the least of the three principal strain coefficients is 0.1 pC/N. That is no further from zero than its error of 0.8 pC/N, so its sign isn't settled."]}, "run_times": {"this_property": ["r²SCAN DFPT Γ-point phonons, permittivity and Born charges with their ground state (22 atoms, 75 k-points, further k-points of its own for the field's response): 39 s on 16 vCPUs (AMD EPYC).", "r²SCAN single point with Berry-phase polarisation, 5 runs (22 atoms, 4×4×4 k-mesh): 16 to 27 s each on 4 vCPUs (Intel Xeon), summing to 1.7 min.", "Together these used 17 vCPU-minutes."]}}